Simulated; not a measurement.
{"formula": "CuC3N3H4Br", "space_group": "P-1", "property": "band gap under pressure", "method": {"name": "r²SCAN+rVV10, from cells of slightly less and more volume with the shape and atoms relaxed, at 0 K", "program": "dft", "known_error": "In our tests of r²SCAN on nine mostly stiff crystals without moments, the gap's dE/d ln V was on average 1.0 eV from the measured one and its dE/dP 7 meV per GPa, though a soft crystal's error per GPa can be many times that."}, "notes": ["Its molecules, chains or layers are only weakly bound to one another, so the modulus, and any slope per GPa, is rough.", "The remaining notes are on the crystal's structure and ground state.", "r²SCAN binds monovalent Cu in halides too weakly against divalent Cu and the metal, by 0.3 to 0.5 eV for each Cu atom in our tests against measurement. So it makes the real CuCl, CuBr and CuI unstable, and halides with less Cu too stable.", "r²SCAN+rVV10 puts Cu's and Ag's filled d levels too high, so such a compound's gap is typically 0.6 to 1.1 eV too narrow, and can close."], "caution": "Some of these results are doubtful; see the notes after them.", "structure": {"cell": {"a": 6.063, "b": 6.665, "c": 7.411, "alpha": 83.05, "beta": 71.29, "gamma": 86.72}, "sites": [["Cu", "2i", 0.0165, 0.2598, 0.4766], ["C", "2i", 0.2836, 0.8064, 0.7632], ["C", "2i", 0.3447, 0.1275, 0.6948], ["C", "2i", 0.4446, 0.0528, 0.0899], ["N", "2i", 0.1667, 0.8753, 0.6461], ["N", "2i", 0.2047, 0.0816, 0.6033], ["N", "2i", 0.3982, 0.9595, 0.7964], ["H", "2i", 0.291, 0.6523, 0.8252], ["H", "2i", 0.282, 0.9807, 0.1777], ["H", "2i", 0.4135, 0.2749, 0.6895], ["H", "2i", 0.4101, 0.2125, 0.0547], ["Br", "2i", 0.2244, 0.5438, 0.2511]], "relaxed_in": "r²SCAN+rVV10", "starting_structure": "a measured one from the Crystallography Open Database"}, "values": {"gap_slope_with_pressure_meV_per_GPa": 2.4, "gap_slope_with_log_volume_eV": -0.05, "least_direct_gap_slope_with_log_volume_eV": -0.5, "hydrostatic_bulk_modulus_GPa": 19.2}, "ground_state": {"method": "r²SCAN+rVV10", "program": "dft", "energy_above_hull_meV_per_atom": 232, "band_gap_eV": 2.48, "magnetic_order": "none"}, "notes_on_the_results": {"notes": ["With 2% less and more volume (steps of 0.02 in ln V), and the shape and atoms relaxed, the pressure changes by +0.41 and −0.36 GPa, which is a bulk modulus of 19.2 GPa. Each 1% of volume changes a by 0.70%, b by 0.22% and c by −0.10%, and the angles too.", "The r²SCAN+rVV10 gap changes by −2 meV when squeezed and by −4 meV when stretched, so dE/d ln V is −0.05 eV and dE/dP is 2.4 meV per GPa. The two sides differ, so that slope is rough.", "The least direct gap changes by +7 meV when squeezed and by −13 meV when stretched, so its dE/d ln V is −0.50 eV and its dE/dP is 26.3 meV per GPa. The two sides differ, so that slope is rough.", "A slope of under 1 eV in the volume is within the method's error, so even its sign is unsure."]}, "run_times": {"this_property": ["r²SCAN+rVV10 relaxation in a fixed cell, 11 runs (24 atoms, 144 k-points): from 17 s (1 step) to 46 s (9 steps) on 16 vCPUs (AMD EPYC), summing to 6.0 min.", "r²SCAN+rVV10 single point with band energies, 3 runs (24 atoms, 36 k-points): from 10 s (bands at 70 k-points) to 13 s (bands at 96 k-points) on 16 vCPUs (AMD EPYC), summing to 34 s.", "Together these used 1.8 vCPU-hours."]}}